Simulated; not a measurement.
{"material": "amorphous Hf₉₀Al₁₀ oxynitride with 50% N", "nominal_atomic_percent": {"Al": 3.91, "Hf": 35.16, "N": 30.47, "O": 30.47}, "how_its_cells_were_made": "The learned potential PET-MAD-S 1.6 cooled 6 melts of about 98 atoms (starting temperature 4300 to 4500 K) at 95 to 99 K/ps, with its pressure corrected to DFT's, to 45% of their starting temperature, and then to 300 K in a few ps. VASP, in r²SCAN+rVV10 without spin, then relaxed each glass's atoms and volume at 0 K. Springs kept the hot anions from pairing. So fast a quench leaves more disorder than a real glass has, and the composition may really crystallise or unmix.", "cell": "Number 1 of 6. One cell's values scatter about the glass's.", "atoms_in_the_cell": {"Al": 4, "Hf": 35, "N": 30, "O": 31}, "structure": {"method": "A learned potential's quench, last relaxed in r²SCAN+rVV10 by our DFT code.", "cubic_cell_side_angstrom": 10.849, "positions_angstrom": {"Al": [[3.82, 6.73, 10.8], [0.45, 3.43, 2.11], [10.06, 5.52, 7.08], [8.6, 3.82, 3.02]], "Hf": [[8.89, 6.24, 0.53], [5.6, 3.62, 3.11], [10.82, 1.01, 3.91], [5.38, 2.7, 6.55], [8.71, 0.02, 9.83], [4.38, 7.38, 5.15], [0.57, 0.02, 0.69], [7.41, 5.04, 5.89], [2.17, 9.08, 3.65], [8.29, 2.8, 7.93], [2.94, 5.45, 2.95], [5.69, 0.5, 8.92], [1.35, 7.37, 6.13], [9.92, 7.9, 8.85], [10.76, 10.57, 7.44], [6.45, 8.72, 10.64], [6.74, 6.88, 3.21], [2.95, 2.45, 10.67], [3.1, 1.59, 3.69], [4.81, 5.69, 7.77], [2.9, 10.75, 6.42], [1.0, 7.53, 0.64], [8.58, 9.4, 2.39], [8.33, 9.88, 5.37], [0.06, 3.97, 5.11], [3.3, 8.5, 8.33], [0.57, 4.38, 9.59], [3.47, 9.75, 0.71], [6.11, 1.28, 1.24], [7.13, 8.12, 7.55], [5.8, 3.83, 10.0], [2.16, 3.02, 7.11], [9.96, 6.96, 3.82], [8.61, 2.95, 0.34], [5.41, 10.39, 4.29]], "N": [[6.51, 4.16, 7.86], [7.37, 2.84, 2.08], [1.55, 9.21, 7.3], [10.64, 6.29, 10.28], [5.26, 10.59, 0.02], [4.82, 2.81, 0.79], [9.07, 3.9, 6.41], [10.01, 2.82, 3.59], [7.41, 10.63, 3.64], [0.62, 4.19, 7.3], [3.28, 6.92, 6.98], [10.05, 7.52, 1.84], [1.26, 3.5, 0.47], [1.58, 9.26, 1.66], [2.38, 0.51, 10.8], [7.23, 1.82, 10.1], [10.79, 5.98, 5.41], [8.23, 5.48, 3.8], [7.1, 9.84, 8.97], [4.5, 5.37, 9.8], [8.45, 8.22, 4.18], [2.59, 7.02, 4.16], [3.71, 9.27, 5.27], [2.65, 8.11, 10.17], [6.33, 3.54, 5.0], [9.16, 9.13, 7.3], [6.07, 6.65, 6.23], [5.08, 5.67, 3.16], [10.5, 9.64, 9.98], [4.16, 1.28, 5.54]], "O": [[1.76, 0.09, 4.55], [9.47, 1.11, 8.29], [3.75, 10.33, 2.78], [5.15, 1.43, 3.11], [10.0, 0.29, 5.62], [7.45, 4.76, 10.84], [8.15, 7.53, 9.85], [7.75, 10.13, 0.71], [4.8, 7.97, 0.77], [5.41, 7.78, 8.75], [3.52, 3.5, 3.33], [6.53, 9.54, 6.12], [9.54, 3.66, 9.42], [0.44, 8.5, 4.58], [1.47, 1.1, 7.36], [2.3, 3.38, 9.05], [9.63, 4.39, 1.53], [1.34, 1.66, 2.45], [1.56, 2.59, 5.07], [0.34, 6.76, 7.81], [9.8, 1.3, 0.35], [5.61, 8.41, 3.75], [4.64, 2.29, 8.9], [7.39, 7.6, 1.47], [3.88, 4.11, 6.77], [10.19, 10.57, 2.54], [4.12, 10.35, 8.02], [8.56, 6.48, 7.42], [2.54, 6.23, 1.16], [1.03, 4.69, 3.25], [6.81, 1.44, 7.29]]}}, "density": {"method": "The volume that VASP's r²SCAN+rVV10 gave after the learned potential's quench.", "known_error": "It was 4% from the measured density (root mean square) in 45 oxide glasses and dense films.", "g_per_cm3": 9.45}, "thermal_conductivity": {"method": "Calculated by the harmonic theory of Allen and Feldman, in r²SCAN+rVV10 without spin, by our plane-wave PAW DFT code. That relaxed the cell's atoms again at its volume, to 0.003 eV/Å, and found its force constants by perturbation theory, at 500 eV and Γ. They were interpolated to 4×4×4 wavevectors, with the long-ranged forces of the Born charges. A mode's diffusivity sums its couplings to the others by the heat flux, and we gave that sum's delta function a Gaussian's standard deviation of 1.2 meV, which is four spacings of the lower half of the modes. The modes have Bose–Einstein statistics, and the structure is frozen at every temperature. Anharmonicity, the long free paths of sound waves, any electrons' heat and a film's interfaces are left out.", "known_error": "It usually reads low, and it failed its check on films. For about 55 bulk oxide glasses at room temperature, it gave a median 0.8 of the measured value, and 0.65 to 1.1 for eight in ten. About a quarter of those were measured as diffusivities, which we multiplied by our own heat capacities. For 19 oxide and nitride films the median was 0.8 too, but that range was 0.5 to 1.6, and it predicted the changes between one laboratory's films no better than assuming none. In–Zn and In–Ga–Zn oxides read 0.45 to 0.75, and no oxide of Hf or Zr could be checked. Other temperatures are nearly unchecked, and the cold values can be much lower still, as Si₃N₄'s was at 100 K.", "at_300_k_w_per_m_k": 0.803, "along_x_y_and_z_at_300_k_w_per_m_k": [0.873, 0.822, 0.715], "by_temperature_w_per_m_k": {"100 K": 0.393, "150 K": 0.538, "200 K": 0.653, "250 K": 0.74, "300 K": 0.803, "400 K": 0.884, "500 K": 0.93, "600 K": 0.957}}, "dielectric_response": {"method": "Perturbation theory in r²SCAN+rVV10 by our DFT code, on a shifted 2×2×2 mesh, with the ions' part from the harmonic modes at Γ. One soft mode can dominate that part in a cell.", "known_error": "These weren't themselves checked against measurements. In 356 oxide cells both constants were a median 2% above those of a method in VASP, whose static constant erred by about 25% against measured oxides. That one was 1.6 to 1.8 times too high for five of nine films with much La or Zr, and only 0.4 to 0.6 of the four highest measured constants, those of Nb₂O₅, SrTa₂O₆, LaLuO₃ and a bismuth borate.", "electronic_dielectric_constant": 5.86, "static_dielectric_constant": 26.2, "mean_born_charges_e": {"Al": 3.02, "Hf": 4.92, "N": -3.35, "O": -2.71}}, "run_times": ["r²SCAN+rVV10 relaxation, perturbation theory with a field and Allen–Feldman sums in our DFT code (100 atoms): 1,170 s on 16 vCPUs (AMD EPYC)."]}